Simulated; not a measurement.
{"formula": "TlSe", "space_group": "I4/mcm", "property": "sound speeds, the Debye temperature, and rough estimates of the thermal conductivity", "method": {"name": "Christoffel's equation for sound, starting from the crystal as relaxed in RPBE", "program": "dft", "in_general": "The elastic constants, from strained cells in the ground state's own method, give the speeds and the Debye temperature. Cahill's model gives the conductivity of a glass, and Slack's formula a rough one for the crystal, with no scattering calculated and the anharmonicity guessed from Poisson's ratio. In our test on 51 measured crystals, with r²SCAN's elastic constants, Slack's was typically off by a factor of 2.6, either way. The ground state's own program gives the stresses. Our own scripts fit the elastic constants to them, and apply the published formulas."}, "caution": "Some of these results are doubtful; see the notes after them.", "values": {"longitudinal_sound_speed_of_a_polycrystal_in_km/s": null, "shear_sound_speed_of_a_polycrystal_in_km/s": null, "Debye_mean_of_the_sound_speeds_in_km/s": null, "highest_sound_speed_in_any_direction_in_km/s": null, "lowest_sound_speed_in_any_direction_in_km/s": null, "acoustic_impedance_of_a_polycrystal_in_MRayl": null, "Debye_temperature_from_the_elastic_constants_in_K": null, "least_lattice_thermal_conductivity_at_300_K_by_Cahill's_model_in_W/(m_K)": null, "lattice_thermal_conductivity_at_300_K_by_Slack's_formula_in_W/(m_K)": null}, "structure": {"cell": {"a": 8.553, "c": 7.304}, "sites": [["Tl", "4a", 0, 0, 0.25], ["Tl", "4b", 0, 0.5, 0.25], ["Se", "8h", 0.1702, 0.6702, 0]], "relaxed_in": "RPBE", "starting_structure": "a measured one from the Crystallography Open Database"}, "notes_on_the_results": {"notes": ["Sound, from the elastic constants by the DFT code's RPBE: there are no speeds to give.", "Stiffness: a strain of about 1% moves atoms by up to 0.40 Å, too far for the stresses to be taken as linear in it, so there are no reliable elastic constants. The crystal is very soft along that motion, or unstable. Atoms of the site Tl1 move furthest, one of them roughly along b, under the strain ε₂ = +1%, ε₅ = −1.5% (x along a and y in the plane of a and b).", "A linear fit to the stresses all the same gives, in GPa, C₁₁ = 6.7, C₁₂ = −1.8, C₁₃ = 4.5, C₃₃ = 49.7, C₄₄ = −5.8, C₆₆ = 6.3 (atoms relaxed under strains of about 1%, x along a and y in the plane of a and b). By those the crystal would be mechanically unstable. These numbers may be far off, and don't count as results."]}, "run_times": {"this_calculation": ["RPBE relaxation in a fixed cell for the elastic constants, 2 runs (8 atoms, 192 k-points, 12 steps): 68 to 80 s each on 16 vCPUs.", "RPBE relaxation in a fixed cell for the elastic constants, 2 runs (8 atoms, 192 k-points, 4 steps): 36 s each on 4 vCPUs (AMD EPYC).", "Together these used 44 vCPU-minutes."]}}